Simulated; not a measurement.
{"formula": "Mn3O4F2", "space_group": "P2_1/c", "property": "refractive index and optical absorption", "method": {"name": "r²SCAN+U by independent particles, moved to HSE06's gap, without excitons, local fields, phonons or spin–orbit coupling", "program": "dft", "known_error": "We have no test on magnets, and in our tests on 54 other crystals with direct gaps over 1.2 eV, it missed the refractive index measured below the gap by 3% on average."}, "notes": ["HSE06 can hold up moments and open a false gap in a compound that is really a metal, as many with one d electron or a mixed valence are.", "The onsets share the error of HSE06's gap. In our tests on 44 magnetic insulators of 3d metals, HSE06 missed the measured gap, mostly an edge of absorption, by 0.7 eV on average, and was usually too wide.", "Coordinates of k are in the reciprocal axes of the conventional cell.", "The remaining notes are on the crystal's structure and ground state.", "In our tests on oxides, the gap in r²SCAN with a U missed measured ones by 0.5 eV on average, and was about as often too wide as too narrow.", "r²SCAN+U can choose the wrong magnetic order, or give one to a crystal that really has none.", "With a U, an order of the d orbitals can distort a crystal far more than it really does."], "caution": "Some of these results are doubtful; see the notes after them.", "structure": {"cell": {"a": 5.478, "b": 13.814, "c": 5.46, "beta": 113.54}, "sites": [["Mn", "4e", 0.2036, 0.175, 0.289], ["Mn", "4e", 0.2513, 0.5004, 0.2514], ["Mn", "4e", 0.2899, 0.674, 0.7083], ["O", "4e", 0.086, 0.0671, 0.4174], ["O", "4e", 0.1283, 0.731, 0.3521], ["O", "4e", 0.3512, 0.2331, 0.6189], ["O", "4e", 0.4141, 0.5659, 0.5912], ["F", "4e", 0.0823, 0.1065, 0.9468], ["F", "4e", 0.4443, 0.6118, 0.0863]], "relaxed_in": "r²SCAN+U (U = 1.7 eV on Mn)", "starting_structure": "a calculated one from the Materials Project"}, "values": {"refractive_index_at_long_wavelengths": 2.61, "electronic_permittivity": 6.8, "refractive_index_at_589_nm": 4.09, "refractive_index_at_589_nm_by_polarisation": {"along b": 3.01, "at 30° from a": 3.2, "at 53° from c": 5.61}, "birefringence_at_long_wavelengths": 0.242, "birefringence_at_589_nm": 2.592, "abbe_number": null, "onset_of_direct_absorption_at_1_per_μm_eV": 1.86, "onset_above_band_gap_eV": 0.14, "onset_of_direct_absorption_at_10_per_μm_eV": 2.0, "direct_absorption_at_589_nm_per_μm": 29, "efficiency_of_an_ideal_solar_cell_0.5_μm_thick_by_direct_absorption_percent": 23.7}, "ground_state": {"method": "r²SCAN+U", "program": "dft", "energy_above_hull_meV_per_atom": 31, "magnetic_order": "ferromagnetic"}, "notes_on_the_results": {"notes": ["Every transition is moved up by 1.22 eV, which makes the least direct gap 1.79 eV, as in HSE06. The band gap in HSE06 is 1.72 eV, and without phonons nothing is absorbed between the two.", "The transition across r²SCAN+U's least direct gap, at a point near k = (0.29, 0.06, 0.19), is weak: its Kane energy 2|p|²/m is 0.02 eV, as a mean over polarisations. No transition at that point up to 3.0 eV higher has a mean Kane energy of 1 eV.", "Some polarisation reaches 1 per μm at 1.81 eV, and at 1.97 eV all of them do, a spread of 0.16 eV. The first polarisation lies along b and the last at 55° from a, 90° apart.", "Up to 9 eV, the mean ε₂, smoothed by 0.1 eV, has peaks of 11 at 2.2 eV and 5.6 at 6.4 eV.", "Light of 589 nm lies above the direct gap, so the index there is the real part of a complex one, which we haven't tested and which can change fast with the wavelength. The mean index doesn't rise from 656 nm to 486, where it is 3.53 and 2.06, so it has no Abbe number.", "Sunlight (AM1.5G) offers 21.9 mA/cm² above the band gap of 1.72 eV, of which a film 500 nm thick on a mirror, with no reflection at its front, absorbs 18.2 by direct transitions. With only the radiative loss of a perfect absorber with that gap, a film's efficiency would be 23.7%. That is as uncertain as the absorption near the edge.", "The shift exceeds the gap that it corrects, so the strength of the absorption near the edge is uncertain. Where that absorption is strong, the index is uncertain too, even at long wavelengths. In a magnet one shift for all transitions is crude, and those within an ion's own shell, which colour many such crystals, are missing.", "The remaining notes are on the crystal's structure and ground state.", "The crystal's relaxation began in space group Pnnm with 18 atoms in the primitive cell, and didn't keep that symmetry."]}, "run_times": {"this_property": ["HSE06 single point with band energies (36 atoms, 20 k-points, bands at 9 k-points, spin-polarised): 3.0 min on 16 vCPUs (AMD EPYC).", "r²SCAN+U single point with independent-particle optics (36 atoms, 96 k-points, 48-point k-mesh for the optics, 338 bands, k·p interpolation between the k-points, spin-polarised): 2.7 min on 16 vCPUs (AMD EPYC).", "r²SCAN+U single point with independent-particle optics (36 atoms, 96 k-points, 1 k-point for the optics, 104 empty bands, spin-polarised): 1.9 min on 16 vCPUs (AMD EPYC).", "Together these used 2.0 vCPU-hours."]}}